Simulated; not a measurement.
{"formula": "Bi5Sn2O12", "space_group": "C2/m", "property": "Mössbauer parameters", "of": {"nucleus": "119Sn"}, "method": {"name": "r²SCAN", "program": "dft", "known_error": "In our tests its isomer shifts missed 27 measured ones by 0.12 mm/s on average, and its splittings were typically a quarter off, and too large for tin(II)."}, "notes": ["The parameters are for atoms at rest. Velocities are for the γ ray of 23.87 keV. The splitting has the sign of eQVzz, for the excited level's tabulated quadrupole moment Q of −132 mb (Stone, IAEA, INDC(NDS)-0833, 2021).", "The hyperfine field rests on the calculated magnetic order, leaves out its orbital and dipolar parts, and isn't given as a value. At Sb in Pd₂MnSb it was 15% too large (Phys. Rev. C 13, OSTI 7362589).", "The isomer shift is against CaSnO₃ or SnO₂, from the density at the nucleus by a straight line that is fitted to the measured shifts of 27 sites. How well it ranks similar crystals hasn't been tested.", "Spin–orbit coupling is left out, which can move the gradients at and beside Bi and Sn. In our tests it moved some heavy elements' by next to nothing, and Bi's in Bi₂Se₃ by over half.", "The gradients are those of the magnetic state, whose order, uneven filling of the orbitals or slight distortion can give a site a gradient or an asymmetry that the structure's symmetry forbids.", "The remaining notes are on the crystal's structure and ground state.", "Without a U, r²SCAN can turn an insulating oxide or halide with moments into a metal.", "r²SCAN can give a metal moments that are too large, or that the real one lacks, and can choose the wrong order."], "caution": "The crystal's structure or ground state is in some doubt; see the notes after the results.", "structure": {"cell": {"a": 13.061, "b": 6.292, "c": 7.352, "beta": 109.1}, "sites": [["Bi", "2a", 0, 0, 0], ["Bi", "4i", 0.2872, 0, 0.1546], ["Bi", "4i", 0.3174, 0, 0.6756], ["Sn", "4h", 0, 0.2459, 0.5], ["O", "4i", -0.0022, 0, 0.3144], ["O", "4i", 0.4968, 0, 0.6872], ["O", "8j", 0.1408, 0.2268, 0.0944], ["O", "8j", 0.1655, 0.2769, 0.5943]], "relaxed_in": "r²SCAN", "starting_structure": "a calculated one from the Alexandria database"}, "values": {"sites": {"Sn": {"isomer_shift_mm_per_s": 0.21, "quadrupole_splitting_mm_per_s": -0.59, "Vzz_1e21_V_per_m2": 7.07, "asymmetry": 0.27, "Vzz_axis": "along c", "contact_hyperfine_field_T": null}}}, "ground_state": {"method": "r²SCAN", "program": "dft", "energy_above_hull_meV_per_atom": 74, "magnetic_order": "ferromagnetic", "kind_of_order_is_decided_in_this_method": false}, "notes_on_the_results": {"notes": ["At Sn the calculation gives a contact hyperfine field of −1.2 T, counted as positive along the crystal's net spin moment.", "By Löwdin's projections, Sn's valence shell holds 0.85 s and 1.50 p electrons, of which the p orbital along the axis of Vzz holds 0.48 electrons, and the two across it 0.51 each on average. These counts move charge from anions to cations, so they compare only between sites with like neighbours, and to about 0.03 electron. In our tests an imbalance of under 0.2 electron followed the gradient poorly. In a few test crystals an s electron was worth about +3.6 mm/s of shift, and a p electron −0.4.", "The remaining notes are on the crystal's structure and ground state.", "The magnetic order is undecided, since no order with opposed spins was tried."]}, "run_times": {"this_property": ["r²SCAN single point with electric field gradients, 2 runs (19 atoms, spin-polarised): 50 s (300 k-points) and 98 s (675 k-points) on 16 vCPUs (AMD EPYC).", "r²SCAN single point (19 atoms, 300 k-points, spin-polarised): 63 s on 16 vCPUs (AMD EPYC).", "Together these used 56 vCPU-minutes."]}}